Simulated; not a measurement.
{"capacitor": "A film of polar (Pca2₁) Hf₀.₅Zr₀.₅O₂ (001), 8 cation planes thick, at the polar bulk's lattice, between RuAl(110) electrodes, with 1/2 H added for each outermost cation at the top face", "model": "It's a periodic stack at 0 K, which starts as one domain with abrupt, coherent interfaces, though the search may move their outermost anions. One slab of the electrode joins the film's top to the next image's bottom, which shorts the capacitor. The cell's area is 79.2 Å², each plane has 6 of the film's cations, and the electrodes are strained onto it. The alloy is one ordered arrangement, with the same composition in every layer, so its gap can differ from a random alloy's. Unless a change is named, the film starts stoichiometric, with each face ending in half of a plane of O, one for each outermost cation. Polarisation is counted from the cubic fluorite's, with every O kept between its two planes of cations.", "method": "Plane-wave PAW DFT in VASP 6.6.1 at 520 eV, with 2 irreducible k-points, Gaussian smearing of 0.15 eV and no spin. For each face the learned potential PET-MAD proposed structures, from a basin-hopping search of the registry and the outermost atoms' places, at one orientation of the electrode. Where it found several low ones, they were ranked by three DFT steps each, in a film of 6 cation planes whose middle was held as in the bulk. The whole stack's atoms and its third cell vector were then relaxed in r²SCAN+rVV10, with PET-MAD proposing the steps. Every other method is a single point on that structure. A barrier is the distance from the Fermi level to the film's band edge, extrapolated to its outermost cations along the straight line of the electrostatic potential at its middle's atoms, whose slope is the field. In a polar (001) fluorite that line is fitted with a tail from each face, which falls to 31% a plane, so its field is the one that the middle would have without the faces' distortions. r²SCAN+rVV10's edges are those of a crystal that repeats the film's middle, on a Γ-centred mesh and without spin–orbit coupling. Each other method's edges are those, moved by its difference from r²SCAN+rVV10 in the bulk. r²SCAN+rVV10, PBEsol, LDA and RPBE, whose gaps are too small, are each self-consistent in the whole stack, as is TASK, whose gap is wider. The values with HSE06's edges keep r²SCAN+rVV10's potential and Fermi level in the stack. The polarisation is the Berry phase of the crystal that repeats the middle, and the displacement field adds the electrons' response to the film's field, by PBEsol's optical permittivity. A layer's offset is null where it lacks a fifth or more of the bulk's anions. A contact is a pair within 1.2 times the sum of its covalent radii, and isn't a bond where anions lie between two metals.", "known_errors": "These ideal interfaces miss our marks against measured ones, which are rough, oxidised and full of defects. Our 52 barriers with HSE06's edges are a mean of 0.6 eV (28%) off, counting three that we couldn't calculate as wholly wrong, and their changes between electrodes 0.47 eV (94%), with 71% of signs right. In GaN the Fermi level always came out too near the valence band, by up to 1.2 eV. In our own tests, HSE06 in the whole stack differed from its edges alone by a mean of 0.15 eV, and by up to 0.7 (25%). An electrode twice as thick moved two stacks' barriers by up to 0.07 eV (3%), and Quantum ESPRESSO matched VASP's PBEsol barriers to a mean of 0.01 eV (under 1%). The barriers' changes on switching also miss our mark. Eight are a mean of 0.7 eV (130%) from measured ones, which is worse than guessing no change. SrRuO₃'s screening length on BaTiO₃ is 2.1 and 3.4 times two measured ones. An electrode twice as thick moved two stacks' changes by 0.05 eV (14 and 10%). The four built-in voltages that we checked against measurements were a mean of 1.3 V (about 190%) off, and two had the wrong sign. These energies have no measured values to be checked against. Faces of nearly the same energy can have very different barriers, and the search can miss a lower one. Between HfO₂, Hf₀.₅Zr₀.₅O₂ and ZrO₂ on one electrode, beyond the usual shift between those films, 30% of the barriers differed by over 0.25 eV (14% of their mean), and the worst by 2.5 eV, which can reverse the change on switching. So such a difference may come from the face that was found, and not from the film or electrode.", "numerical_checks": {"polarised_upwards": "The relaxation took 5 DFT points, and left a largest force of 0.022 eV/Å. With the faces' tails fitted, r²SCAN+rVV10's voltage across the film, as the top's barrier less the bottom's, is 0.26 V, where a plain line gives 0.05. A single point with spin ended with moments of up to 0.36 µB, on Ru, and an energy 0.009 eV a cell lower. A finer k-mesh moves PBEsol's barriers by up to 0.022 eV (0.6% of its gap), and the voltage across the film from 0.272 to 0.256 V (by 6%). Spin moves r²SCAN+rVV10's barriers by up to 0.003 eV (0.1% of its gap), and the voltage across the film from 0.261 to 0.266 V (by 2%).", "polarised_downwards": "The relaxation took 8 DFT points, and left a largest force of 0.025 eV/Å. With the faces' tails fitted, r²SCAN+rVV10's voltage across the film, as the top's barrier less the bottom's, is -0.22 V, where a plain line gives -0.02. A single point with spin kept some moments, but changed the energy by under 0.005 eV a cell, which is too little to tell whether the stack is magnetic. A finer k-mesh moves PBEsol's barriers by up to 0.032 eV (0.8% of its gap), and the voltage across the film from -0.176 to -0.199 V (by 13%)."}, "the_film's_bulk": {"lattice": "stress-free", "atoms_in_its_cell": 12, "that_cell's_r²SCAN+rVV10_edges_A": [5.245, 5.035, 5.057], "angles_deg": [90.0, 90.0, 90.0], "gaps_eV": {"r²SCAN+rVV10": 4.59, "PBEsol": 4.03, "LDA": 3.97, "RPBE": 4.14, "TASK": 5.33, "HSE06": 5.75}, "the_polar_phase's_r²SCAN+rVV10_polarisation_across_the_film_uC_per_cm2": 54.7, "its_PBEsol_optical_permittivity": 5.22}, "the_electrodes": {"crystal": "CsCl-type RuAl", "face": "RuAl(110)", "r²SCAN+rVV10_bulk_a_b_c_A": [2.981, 2.981, 2.981], "principal_strains_to_fit_the_film_percent": [3.4, 1.6], "atomic_planes": 5, "atoms_in_its_first_plane": {"Al": 6, "Ru": 6}}, "on_switching": {"about": "Each polarity has its own lowest interfaces, so these include any change in their bonding or registry, which a real electrode may not follow. The effective screening length is ε₀ times the barrier's change over the displacement field's, and is negative where that bonding outweighs the imperfect screening.", "the_bottom_electrode": {"electron_barrier_with_the_polarisation_pointing_away_less_towards_it_eV": {"r²SCAN+rVV10": -0.06, "PBEsol": -0.08, "LDA": -0.08, "RPBE": -0.08, "TASK": -0.06, "the_methods_agree_in_sign": "yes", "PBEsol_on_a_finer_k-mesh": -0.05, "r²SCAN+rVV10_with_spin": -0.06}, "r²SCAN+rVV10_effective_screening_length_A": -0.004}, "the_top_electrode": {"electron_barrier_with_the_polarisation_pointing_away_less_towards_it_eV": {"r²SCAN+rVV10": -0.42, "PBEsol": -0.37, "LDA": -0.39, "RPBE": -0.42, "TASK": -0.44, "the_methods_agree_in_sign": "yes", "PBEsol_on_a_finer_k-mesh": -0.41, "r²SCAN+rVV10_with_spin": -0.43}, "r²SCAN+rVV10_effective_screening_length_A": -0.033}, "built-in_voltage_as_the_top's_electron_barrier_less_the_bottom's_interpolated_to_no_displacement_field_V": {"r²SCAN+rVV10": 0.02, "PBEsol": 0.05, "LDA": 0.04, "RPBE": 0.03, "TASK": 0.01, "the_methods_agree_in_sign": "too close to tell"}, "mean_of_the_two_electron_barriers_upwards_less_downwards_eV": {"r²SCAN+rVV10": 0.18, "PBEsol": 0.14, "LDA": 0.16, "RPBE": 0.17, "TASK": 0.19, "the_methods_agree_in_sign": "yes"}, "energy_polarised_upwards_less_downwards_J_per_m2": {"r²SCAN+rVV10": 0.05, "PBEsol": 0.02, "LDA": 0.05, "RPBE": -0.02, "the_methods_agree_in_sign": "too close to tell", "PBEsol_on_a_finer_k-mesh": 0.03, "r²SCAN+rVV10_with_spin": 0.04}, "r²SCAN+rVV10_voltage_on_the_top_electrode_that_would_make_both_equally_stable_to_first_order_V": -0.04}, "what_the_change_does": {"about": "These are against the same capacitor with no change. The changed face was searched afresh, so they include any change in its reconstruction or registry, which can outweigh a small change's own effect. The H comes from H₂ at 0 K, with no zero-point energy or correction of the molecule's binding.", "without_the_change": "It stays polar, with 100% of the bulk's polarisation across its middle.", "polarised_upwards": {"outcome": "It stays polar, with 103% of the bulk's polarisation across its middle.", "shift_of_the_top's_electron_barrier_eV": {"r²SCAN+rVV10": 0.22, "PBEsol": 0.23, "LDA": 0.23, "RPBE": 0.22, "TASK": 0.22, "the_methods_agree_in_sign": "yes"}, "energy_of_the_change_eV_for_each_atom_added": {"r²SCAN+rVV10": -0.59, "PBEsol": -0.65, "LDA": -0.76, "RPBE": -0.41, "the_methods_agree_in_sign": "yes", "PBEsol_on_a_finer_k-mesh": -0.66, "r²SCAN+rVV10_with_spin": -0.59}}, "polarised_downwards": {"outcome": "It stays polar, with 103% of the bulk's polarisation across its middle.", "shift_of_the_top's_electron_barrier_eV": {"r²SCAN+rVV10": -0.16, "PBEsol": -0.09, "LDA": -0.11, "RPBE": -0.14, "TASK": -0.18, "the_methods_agree_in_sign": "yes"}, "energy_of_the_change_eV_for_each_atom_added": {"r²SCAN+rVV10": -0.67, "PBEsol": -0.69, "LDA": -0.84, "RPBE": -0.37, "the_methods_agree_in_sign": "yes", "PBEsol_on_a_finer_k-mesh": -0.71, "r²SCAN+rVV10_with_spin": -0.66}}}, "polarised_upwards": {"outcome": "It stays polar, with 103% of the bulk's polarisation across its middle.", "between_the_outermost_cation_planes_A": 17.6, "barriers_at_the_bottom_and_top_eV": {"HSE06's edges on r²SCAN+rVV10's line-up": {"for_electrons": [2.06, 2.32], "for_holes": [3.71, 3.45]}, "r²SCAN+rVV10": {"for_electrons": [1.64, 1.9], "for_holes": [2.97, 2.71]}, "PBEsol": {"for_electrons": [1.4, 1.67], "for_holes": [2.65, 2.38]}, "LDA": {"for_electrons": [1.33, 1.61], "for_holes": [2.66, 2.38]}, "RPBE": {"for_electrons": [1.45, 1.73], "for_holes": [2.71, 2.43]}, "TASK": {"for_electrons": [1.99, 2.25], "for_holes": [3.36, 3.09]}, "PBEsol_on_a_finer_k-mesh": {"for_electrons": [1.42, 1.67], "for_holes": [2.63, 2.37]}, "r²SCAN+rVV10_with_spin": {"for_electrons": [1.64, 1.9], "for_holes": [2.97, 2.71]}}, "upward_field_in_the_film_MV_per_cm": {"r²SCAN+rVV10": 1.5, "PBEsol": 1.5, "LDA": 1.6, "RPBE": 1.6, "TASK": 1.5}, "r²SCAN+rVV10_in_the_middle": {"upward_polarisation_of_its_structure_at_no_field_uC_per_cm2": 56.5, "upward_displacement_field_uC_per_cm2": 57.2, "strain_across_the_film_percent": -0.2}, "r²SCAN+rVV10_cation_planes_from_the_bottom": {"height_A": [0.0, 2.5, 5.04, 7.56, 10.09, 12.61, 15.12, 17.6], "cations'_offset_above_their_layer's_anions_A": [null, 0.29, 0.3, 0.3, 0.3, 0.31, 0.31, null], "that_offset_in_the_bulk_A": [0.29, 0.29, 0.29, 0.29, 0.29, 0.29, 0.29, 0.29], "states_at_the_Fermi_level_per_eV_and_cation": [0.06, 0.003, 0.00024, 1.8e-05, 3.2e-05, 0.00039, 0.0048, 0.08], "cations'_mean_Bader_charge_e": [2.5, 2.67, 2.67, 2.67, 2.67, 2.67, 2.67, 2.41]}, "r²SCAN+rVV10_interfaces": {"bottom": {"outermost_cations_to_the_electrode's_first_plane_A": 2.73, "that_plane's_buckling_A": 0.28, "outermost_non-metals'_heights_beyond_those_cations_A": {"O": [1.18, 1.2, 1.21, 1.4, 1.42, 1.58]}, "contacts_from_the_film_to_the_electrode": [{"pair": "O–Al", "per_nm2": 7.6, "shortest_and_mean_A": [1.82, 1.86]}, {"pair": "O–Ru", "per_nm2": 11.4, "shortest_and_mean_A": [2.14, 2.22]}, {"pair": "Zr–Ru", "per_nm2": 6.3, "shortest_and_mean_A": [2.72, 3.27]}, {"pair": "Hf–Ru", "per_nm2": 6.3, "shortest_and_mean_A": [2.77, 3.32]}, {"pair": "Zr–Al", "per_nm2": 2.5, "shortest_and_mean_A": [2.97, 2.99]}, {"pair": "Hf–Al", "per_nm2": 5.0, "shortest_and_mean_A": [3.08, 3.24]}], "Bader_charge_of_the_electrode's_nearer_half_e_per_nm2": 4.1, "outermost_non-metals'_mean_Bader_charges_e": {"O": -1.39}, "search": "PET-MAD relaxed 192 structures, and DFT tried 4. In J/m² over the chosen one they had 0.02, 0.00, 0.06, 0.20 in r²SCAN+rVV10, roughly, and -0.03, 0.00, 0.01, 0.13 on PET-MAD."}, "top": {"outermost_cations_to_the_electrode's_first_plane_A": 2.51, "that_plane's_buckling_A": 0.49, "outermost_non-metals'_heights_beyond_those_cations_A": {"H": [1.14, 1.14, 1.22], "O": [0.31, 0.35, 0.38, 0.47, 0.75, 0.76]}, "contacts_from_the_film_to_the_electrode": [{"pair": "H–Ru", "per_nm2": 3.8, "shortest_and_mean_A": [1.66, 1.67]}, {"pair": "O–Al", "per_nm2": 3.8, "shortest_and_mean_A": [2.0, 2.02]}, {"pair": "O–Ru", "per_nm2": 6.3, "shortest_and_mean_A": [2.14, 2.25]}, {"pair": "Zr–Ru", "per_nm2": 8.8, "shortest_and_mean_A": [2.71, 3.16]}, {"pair": "Hf–Ru", "per_nm2": 7.6, "shortest_and_mean_A": [2.75, 3.12]}, {"pair": "Zr–Al", "per_nm2": 6.3, "shortest_and_mean_A": [2.89, 3.16]}, {"pair": "Hf–Al", "per_nm2": 6.3, "shortest_and_mean_A": [2.94, 3.12]}], "Bader_charge_of_the_electrode's_nearer_half_e_per_nm2": 1.07, "outermost_non-metals'_mean_Bader_charges_e": {"H": -0.46, "O": -1.32}, "search": "PET-MAD relaxed 192 structures, and DFT tried 4. In J/m² over the chosen one they had 0.05, 0.00, 0.08, 0.09 in r²SCAN+rVV10, roughly, and -0.04, 0.00, 0.00, 0.01 on PET-MAD."}}, "r²SCAN+rVV10_structure": {"formula": "O96Hf24Zr24H3Al30Ru30", "cell_A": [[5.245, 0.0, 0.0], [0.005, 15.105, 0.0], [-0.922, -6.358, 31.069]], "only_these_atoms_are_printed": "those from 0.7 Å inside the outermost cations' planes to 3.7 Å outside", "atoms_x_y_z_A": "Al 1.73 2.71 -2.92; Al 5.08 0.47 -2.92; Ru 0.64 5.28 -2.74; Al 3.68 12.93 -2.72; Ru 1.05 12.86 -2.70; Ru 4.11 10.40 -2.70; Al 5.20 7.69 -2.69; Ru 2.51 7.95 -2.69; Ru 4.31 2.91 -2.67; Ru 2.55 0.24 -2.67; Al 1.47 10.40 -2.66; Al 3.22 5.39 -2.63; O 0.80 14.80 -1.58; O 0.90 3.45 -1.42; O 4.20 8.55 -1.40; O 3.42 4.20 -1.21; O 1.55 9.25 -1.20; O 3.55 14.03 -1.18; Hf 5.15 4.96 -0.09; Zr 2.51 2.63 -0.05; Hf 5.13 9.96 -0.01; Zr 2.50 7.68 0.01; Zr 2.45 12.62 0.01; Hf 5.00 15.02 0.12; O 3.39 10.98 0.65; O 0.81 6.65 0.67; O 3.50 6.03 0.69; O 0.76 1.60 0.70; Hf 0.09 12.65 17.54; Hf 0.17 2.51 17.55; Hf 0.29 7.59 17.61; Zr 2.93 4.97 17.61; Zr 2.75 15.06 17.62; Zr 2.69 10.02 17.66; O 4.79 5.78 17.90; O 2.15 6.76 17.95; O 1.94 1.71 17.98; O 4.42 10.96 18.07; O 4.52 0.82 18.35; O 1.78 11.81 18.36; H 0.76 9.44 18.73; H 3.82 3.27 18.74; H 1.20 14.00 18.82; Ru 5.16 14.24 19.85; Ru 3.48 11.56 19.94; Al 2.24 6.52 20.00; Ru 4.89 6.46 20.04; Ru 1.66 9.00 20.06; Ru 1.64 1.58 20.09; Ru 3.26 4.02 20.13; Al 0.88 11.52 20.14; Al 4.23 1.57 20.18; Al 4.26 8.97 20.23; Al 0.67 4.01 20.28; Al 2.56 14.13 20.34"}}, "polarised_downwards": {"outcome": "It stays polar, with 103% of the bulk's polarisation across its middle.", "between_the_outermost_cation_planes_A": 17.55, "barriers_at_the_bottom_and_top_eV": {"HSE06's edges on r²SCAN+rVV10's line-up": {"for_electrons": [2.12, 1.9], "for_holes": [3.65, 3.87]}, "r²SCAN+rVV10": {"for_electrons": [1.7, 1.48], "for_holes": [2.92, 3.14]}, "PBEsol": {"for_electrons": [1.48, 1.3], "for_holes": [2.57, 2.74]}, "LDA": {"for_electrons": [1.41, 1.21], "for_holes": [2.59, 2.78]}, "RPBE": {"for_electrons": [1.53, 1.31], "for_holes": [2.63, 2.85]}, "TASK": {"for_electrons": [2.05, 1.81], "for_holes": [3.3, 3.54]}, "PBEsol_on_a_finer_k-mesh": {"for_electrons": [1.47, 1.27], "for_holes": [2.58, 2.78]}}, "upward_field_in_the_film_MV_per_cm": {"r²SCAN+rVV10": -1.2, "PBEsol": -1.0, "LDA": -1.1, "RPBE": -1.2, "TASK": -1.4}, "r²SCAN+rVV10_in_the_middle": {"upward_polarisation_of_its_structure_at_no_field_uC_per_cm2": -56.4, "upward_displacement_field_uC_per_cm2": -57.0, "strain_across_the_film_percent": -0.1}, "r²SCAN+rVV10_cation_planes_from_the_bottom": {"height_A": [0.0, 2.41, 4.94, 7.46, 9.99, 12.51, 15.05, 17.55], "cations'_offset_above_their_layer's_anions_A": [null, -0.31, -0.3, -0.3, -0.3, -0.3, -0.28, null], "that_offset_in_the_bulk_A": [-0.29, -0.29, -0.29, -0.29, -0.29, -0.29, -0.29, -0.29], "states_at_the_Fermi_level_per_eV_and_cation": [0.099, 0.0056, 0.00053, 4.7e-05, 1.5e-05, 0.00016, 0.0022, 0.042], "cations'_mean_Bader_charge_e": [2.34, 2.66, 2.67, 2.67, 2.67, 2.67, 2.67, 2.52]}, "r²SCAN+rVV10_interfaces": {"bottom": {"outermost_cations_to_the_electrode's_first_plane_A": 2.43, "that_plane's_buckling_A": 0.49, "outermost_non-metals'_heights_beyond_those_cations_A": {"O": [-0.01, 0.14, 0.71, 0.72, 0.73, 0.92]}, "contacts_from_the_film_to_the_electrode": [{"pair": "O–Al", "per_nm2": 5.0, "shortest_and_mean_A": [1.83, 1.91]}, {"pair": "O–Ru", "per_nm2": 6.3, "shortest_and_mean_A": [2.17, 2.3]}, {"pair": "Zr–Ru", "per_nm2": 8.8, "shortest_and_mean_A": [2.49, 3.15]}, {"pair": "Hf–Ru", "per_nm2": 7.6, "shortest_and_mean_A": [2.59, 3.11]}, {"pair": "Zr–Al", "per_nm2": 6.3, "shortest_and_mean_A": [2.8, 3.04]}, {"pair": "Hf–Al", "per_nm2": 6.3, "shortest_and_mean_A": [2.81, 3.18]}], "the_film_is_reconstructed_here": "Its atoms under the outermost cations lie up to 0.7 Å from the bulk's sites.", "Bader_charge_of_the_electrode's_nearer_half_e_per_nm2": 0.46, "outermost_non-metals'_mean_Bader_charges_e": {"O": -1.38}, "search": "PET-MAD relaxed 192 structures, and DFT tried 4. In J/m² over the chosen one they had 0.00, 0.00, 0.08, 0.04 in r²SCAN+rVV10, roughly, and 0.00, 0.00, 0.03, 0.04 on PET-MAD."}, "top": {"outermost_cations_to_the_electrode's_first_plane_A": 2.76, "that_plane's_buckling_A": 0.37, "outermost_non-metals'_heights_beyond_those_cations_A": {"H": [1.63, 1.77, 1.79], "O": [1.19, 1.2, 1.21, 1.39, 1.4, 1.59]}, "contacts_from_the_film_to_the_electrode": [{"pair": "H–Ru", "per_nm2": 6.3, "shortest_and_mean_A": [1.66, 1.8]}, {"pair": "O–Al", "per_nm2": 7.6, "shortest_and_mean_A": [1.8, 1.87]}, {"pair": "O–Ru", "per_nm2": 11.4, "shortest_and_mean_A": [2.14, 2.25]}, {"pair": "Zr–Ru", "per_nm2": 6.3, "shortest_and_mean_A": [2.71, 3.25]}, {"pair": "Hf–Ru", "per_nm2": 6.3, "shortest_and_mean_A": [2.83, 3.32]}, {"pair": "Zr–Al", "per_nm2": 3.8, "shortest_and_mean_A": [3.01, 3.2]}, {"pair": "Hf–Al", "per_nm2": 5.0, "shortest_and_mean_A": [3.18, 3.31]}], "Bader_charge_of_the_electrode's_nearer_half_e_per_nm2": 5.28, "outermost_non-metals'_mean_Bader_charges_e": {"H": -0.42, "O": -1.39}, "search": "PET-MAD relaxed 192 structures, and DFT tried 4. In J/m² over the chosen one they had 0.00, 0.12, 0.09, 0.16 in r²SCAN+rVV10, roughly, and 0.00, 0.00, 0.01, 0.05 on PET-MAD."}}, "r²SCAN+rVV10_structure": {"formula": "O96Hf24Zr24H3Al30Ru30", "cell_A": [[5.245, 0.0, 0.0], [0.005, 15.105, 0.0], [-0.383, -5.995, 30.985]], "only_these_atoms_are_printed": "those from 0.7 Å inside the outermost cations' planes to 3.7 Å outside", "atoms_x_y_z_A": "Al 2.23 5.57 -2.69; Al 0.49 3.05 -2.68; Ru 2.96 10.67 -2.63; Al 3.86 0.73 -2.58; Al 3.93 7.96 -2.53; Ru 4.94 12.94 -2.37; Ru 1.38 8.10 -2.36; Ru 3.09 3.19 -2.31; Al 0.33 10.52 -2.29; Al 2.26 13.21 -2.26; Ru 1.27 0.51 -2.21; Ru 4.88 5.52 -2.20; O 4.62 0.62 -0.92; O 3.33 8.15 -0.73; O 3.37 13.35 -0.72; O 0.61 9.31 -0.71; Zr 2.61 10.05 -0.25; O 3.12 3.04 -0.14; Hf 5.14 7.40 -0.06; Zr 2.65 0.12 -0.03; O 0.48 4.39 0.01; Zr 2.47 4.94 0.02; Hf 5.06 2.45 0.11; Hf 5.23 12.77 0.20; O 4.43 13.47 16.87; O 1.84 9.13 16.89; Hf 0.25 5.09 17.42; Hf 0.11 10.17 17.55; Zr 2.79 7.50 17.56; Hf 0.11 0.06 17.58; Zr 2.75 12.41 17.58; Zr 2.75 2.35 17.62; O 1.71 6.09 18.75; O 1.84 0.72 18.75; O 3.68 10.75 18.76; O 4.34 1.53 18.94; O 1.01 11.55 18.95; O 4.50 5.20 19.14; H 0.29 13.86 19.18; H 1.56 3.49 19.32; H 0.10 8.35 19.35; Ru 0.97 2.05 20.18; Ru 2.72 4.69 20.23; Al 2.02 14.64 20.25; Ru 1.07 9.58 20.25; Ru 4.24 7.17 20.26; Ru 2.70 12.06 20.26; Ru 4.61 14.72 20.27; Al 3.66 9.62 20.29; Al 1.66 7.10 20.36; Al 0.01 12.24 20.36; Al 3.59 2.20 20.51; Al 0.16 4.53 20.55"}}, "run_times": ["r²SCAN+rVV10 relaxation of the film's bulk crystal in VASP (12 atoms): 974 s on 32 vCPUs (AMD EPYC).", "r²SCAN+rVV10, PBEsol, LDA, RPBE, TASK band edges of the film's bulk crystal in VASP (12 atoms): 110 s on 32 vCPUs (AMD EPYC).", "HSE06 band edges of the film's bulk crystal in VASP (12 atoms): 2,856 s on 32 vCPUs (AMD EPYC).", "r²SCAN+rVV10 Berry phases and PBEsol optical permittivity of the film's bulk crystal in VASP (12 atoms): 1,084 s on 32 vCPUs (AMD EPYC).", "r²SCAN+rVV10 relaxation of an electrode's bulk crystal in VASP (2 atoms): 301 s on 16 vCPUs (AMD EPYC).", "r²SCAN+rVV10 relaxation and single points of a molecule in VASP (2 atoms): 117 s on 16 vCPUs (AMD EPYC).", "search for an interface's structure with the learned potential PET-MAD, 4 runs (132 to 135 atoms): 599 to 844 s each on 32 vCPUs (AMD EPYC, Intel Xeon).", "first relaxation of a capacitor with the learned potential PET-MAD, 18 runs (168 to 207 atoms): 17 to 46 s each on 8 vCPUs (AMD EPYC, Intel Xeon).", "r²SCAN+rVV10 relaxation of a capacitor in VASP, with steps from PET-MAD, 18 runs (168 to 207 atoms): 1,646 to 5,950 s each on 32 vCPUs (AMD EPYC, Intel Xeon).", "r²SCAN+rVV10 single point of a capacitor in VASP, with Bader charges by critic2, 3 runs (204 to 207 atoms): 1,278 to 1,461 s each on 32 vCPUs (AMD EPYC, Intel Xeon).", "PBEsol, LDA, RPBE single points of a capacitor in VASP, 3 runs (204 to 207 atoms): 1,196 to 2,436 s each on 32 vCPUs (AMD EPYC, Intel Xeon).", "PBEsol single point of a capacitor in VASP, 3 runs (204 to 207 atoms): 1,009 to 1,385 s each on 32 vCPUs (AMD EPYC, Intel Xeon).", "r²SCAN+rVV10 single point of a capacitor with spin in VASP, 3 runs (204 to 207 atoms): 2,865 to 4,287 s each on 32 vCPUs (AMD EPYC, Intel Xeon).", "TASK single point of a capacitor in VASP, 3 runs (204 to 207 atoms): 1,092 to 1,861 s each on 32 vCPUs (AMD EPYC).", "r²SCAN+rVV10 band edges and Berry phase of a crystal that repeats the film's middle in VASP, 3 runs (12 atoms): 102 to 132 s each on 32 vCPUs (AMD EPYC)."]}